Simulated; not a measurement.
{"formula": "SrAgGa6", "space_group": "P4/mmm", "property": "surface energy and work function", "of": {"face": "(1 0 1)", "terminations": ["Ga, with 2 Ga at 0.63 Å beneath it as cut", "Sr, with Ga at 0.68 Å beneath it as cut"]}, "method": {"name": "r²SCAN on a slab", "program": "dft", "known_error": "In our r²SCAN tests, work functions were 0.2 eV too low on average and up to 0.7 (37 faces of 16 crystals), and five elements' mean surface energies within 21% of measurement; compounds' are untested."}, "notes": ["The surface stress is rough: in our test on one face of a metal, it went from 0.8 to 1.9 N/m with the mesh and the thickness.", "The cut breaks 19.4 Sr–Ga (3.43 to 3.45 Å), 17.0 Ga–Ga (2.63 to 3.22 Å) and 4.9 Ag–Ga (2.65 Å) bonds per nm², for the two new faces together.", "The slab's two sides differ, so its energy and stress are their means, and any pair of numbers is in the order of the terminations.", "The slab is bare and stoichiometric. A learned potential (PET-OMat) chose its cut and starting positions, from which r²SCAN relaxed it, with its middle held. A reconstruction may have been missed, and no other thickness was tried."], "structure": {"cell": {"a": 4.548, "c": 7.84}, "sites": [["Sr", "1a", 0, 0, 0], ["Ag", "1b", 0, 0, 0.5], ["Ga", "2h", 0.5, 0.5, 0.1591], ["Ga", "4i", 0, 0.5, 0.3268]], "relaxed_in": "r²SCAN", "starting_structure": "a calculated one from the Open Quantum Materials Database", "slab": {"atoms": 24, "thickness_A": 11.8, "surface_cell": {"a": 4.55, "b": 9.06, "gamma": 90.0}}}, "values": {"mean_surface_energy_J_per_m2": 0.9, "work_function_eV": [4.36, 2.82], "mean_tensile_surface_stress_averaged_over_directions_N_per_m": 0.8, "outer_atoms_move_out_from_slab_middle_A": [{"Ga": 0.02}, {"Sr": -0.27}]}, "ground_state": {"method": "r²SCAN", "program": "dft", "energy_above_hull_meV_per_atom": 9, "magnetic_order": "none"}, "notes_on_the_results": {"notes": ["Another cut of this face gives 0.88 J/m²."]}, "run_times": {"this_property": ["The learned potential PET-OMat, first guess at the structure, which DFT may not use (8 atoms): 7 s on 4 vCPUs (AMD EPYC).", "The learned potential PET-OMat, screening and relaxations of candidate slabs, 3 runs (at most 112 atoms): from 78 s (1 face) to 6.5 min (12 faces) on 16 vCPUs (AMD EPYC), summing to 9.8 min.", "r²SCAN relaxation in a fixed cell, 5 runs (cell with vacuum, 5 steps): from 22 s (16 atoms, 64 k-points) to 1.9 min (48 atoms, 16 k-points) on 16 vCPUs, summing to 5.8 min.", "r²SCAN single point, 7 runs: from 31 s (16 atoms, 648 k-points) to 98 s (32 atoms, 72 k-points, cell with vacuum) on 16 vCPUs, summing to 5.6 min.", "r²SCAN single point, 3 runs (8 atoms): from 38 s (1,296 k-points) to 94 s (1,224 k-points) on 4 vCPUs (Intel Xeon), summing to 3.2 min.", "Together these used 5.9 vCPU-hours.", "These runs were for 5 cuts of its faces together."]}}